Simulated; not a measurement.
{"formula": "Cs2Gd4Cu4S9", "space_group": "C2/m", "property": "electric field gradients and quadrupole couplings", "method": {"name": "r²SCAN", "program": "dft", "known_error": "In our tests on 74 crystals, none a known magnet or with a U, 83 quadrupole couplings lay typically 10% from the measured ones, but small ones can be far off, and in four salts with nearly degenerate d orbitals Fe's Mössbauer splittings were mostly 1.6 to 3 times too large."}, "notes": ["The gradients are for atoms at rest. Vzz is the tensor's principal value of largest size. A coupling is the size of eQVzz/h, for the isotope's tabulated quadrupole moment Q (Stone, IAEA, INDC(NDS)-0833, 2021). A site's number counts its element's sites in the structure's order.", "Spin–orbit coupling is left out, which can move the gradients at and beside Gd. In our tests it moved some heavy elements' by next to nothing, and Bi's in Bi₂Se₃ by over half.", "The gradient at Gd1 and Gd2 is less sure than the known error says: in our tests on three metals, Gd's was 0.4 to 1.6 times the measured one.", "The gradients are those of the magnetic state, whose order, uneven filling of the orbitals or slight distortion can give a site a gradient or an asymmetry that the structure's symmetry forbids. Where it makes a site's atoms differ, the largest is given. An NQR line leaves out the hyperfine field of that order, which would split it.", "The remaining notes are on the crystal's structure and ground state.", "r²SCAN can choose the wrong magnetic order, or give one to a crystal that really has none."], "caution": "Some of these results are doubtful; see the notes after them.", "structure": {"cell": {"a": 14.094, "b": 3.998, "c": 16.351, "beta": 108.05}, "sites": [["Cs", "4i", 0.0286, 0, 0.7676], ["Gd", "4i", 0.2293, 0, 0.6016], ["Gd", "4i", 0.3467, 0, 0.9466], ["Cu", "4i", 0.2397, 0, 0.218], ["Cu", "4i", 0.4304, 0, 0.5378], ["S", "2a", 0, 0, 0], ["S", "4i", 0.1415, 0, 0.4276], ["S", "4i", 0.2925, 0, 0.0965], ["S", "4i", 0.3334, 0, 0.7751], ["S", "4i", 0.3966, 0, 0.3832]], "relaxed_in": "r²SCAN", "starting_structure": "a calculated one from the Open Quantum Materials Database"}, "values": {"sites": {"Cs": {"Vzz_1e21_V_per_m2": 7.05, "asymmetry": 0.85, "isotope": "133Cs", "quadrupole_coupling_size_MHz": 0.585, "highest_NQR_line_MHz": 0.115}, "Gd1": {"Vzz_1e21_V_per_m2": -3.29, "asymmetry": 0.94, "isotope": "155Gd", "quadrupole_coupling_size_MHz": 101, "highest_NQR_line_MHz": 57.5}, "Gd2": {"Vzz_1e21_V_per_m2": 1.74, "asymmetry": 0.8, "isotope": "155Gd", "quadrupole_coupling_size_MHz": 53.5, "highest_NQR_line_MHz": 29.5}, "Cu1": {"Vzz_1e21_V_per_m2": 7.7, "asymmetry": 0.61, "Vzz_axis": "at 77° to its shortest bond (to S)", "isotope": "63Cu", "quadrupole_coupling_size_MHz": 41.0, "highest_NQR_line_MHz": 21.7}, "Cu2": {"Vzz_1e21_V_per_m2": 0.95, "asymmetry": 0.27, "Vzz_axis": "at 72° to its shortest bond (to S)", "isotope": "63Cu", "quadrupole_coupling_size_MHz": 5.05, "highest_NQR_line_MHz": 2.56}, "S1": {"Vzz_1e21_V_per_m2": -1.76, "asymmetry": 0.67, "isotope": "33S", "quadrupole_coupling_size_MHz": 2.95, "highest_NQR_line_MHz": 1.58}, "S2": {"Vzz_1e21_V_per_m2": -5.43, "asymmetry": 0.99, "isotope": "33S", "quadrupole_coupling_size_MHz": 9.11, "highest_NQR_line_MHz": 5.25}, "S3": {"Vzz_1e21_V_per_m2": 3.52, "asymmetry": 0.45, "isotope": "33S", "quadrupole_coupling_size_MHz": 5.91, "highest_NQR_line_MHz": 3.05}, "S4": {"Vzz_1e21_V_per_m2": 5.31, "asymmetry": 0.29, "isotope": "33S", "quadrupole_coupling_size_MHz": 8.92, "highest_NQR_line_MHz": 4.52}, "S5": {"Vzz_1e21_V_per_m2": 7.86, "asymmetry": 0.58, "isotope": "33S", "quadrupole_coupling_size_MHz": 13.2, "highest_NQR_line_MHz": 6.95}}}, "ground_state": {"method": "r²SCAN", "program": "dft", "energy_above_hull_meV_per_atom": 6, "magnetic_order": "antiferromagnetic"}, "notes_on_the_results": {"notes": ["By Löwdin's projections, Cu1's d orbitals hold 9.78 electrons, and dxy + dx²−y² − (dxz + dyz)/2 − dz² is −0.02, with z along the axis of Vzz; Cu2's d orbitals hold 9.79 electrons, and dxy + dx²−y² − (dxz + dyz)/2 − dz² is 0.00, with z along the axis of Vzz. These counts move charge from anions to cations, so they compare only between sites with like neighbours, and to about 0.03 electron. A positive imbalance makes Vzz more positive, but uneven p orbitals, which aren't counted, often outweigh it.", "Where the asymmetry is near 1, Vzz's sign and axis say little.", "The remaining notes are on the crystal's structure and ground state.", "At its size, the gap in r²SCAN is typically 20 to 40% too narrow, by our tests, and can be under half the real one."]}, "run_times": {"this_property": ["r²SCAN single point with electric field gradients (19 atoms, 120 k-points, spin-polarised): 3.0 min on 16 vCPUs (Intel Xeon).", "r²SCAN single point (19 atoms, 120 k-points, spin-polarised): 87 s on 16 vCPUs (AMD EPYC).", "Together these used 72 vCPU-minutes."]}}